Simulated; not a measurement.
{"material": "amorphous SiO₂/largely crystalline HfO₂ with an oxide layer of 50% Mo and 50% Yb", "family": "dipole layers between amorphous silica and largely crystalline hafnia", "design": {"dopant": "Yb", "codopant": "Mo", "share": 50}, "added_cations_1e14_per_cm2": {"Mo": 3.63, "Yb": 3.63}, "method": "Learned potentials made this structure. NEP89 quenched the two films, and PET-MAD relaxed them, and then, with every mass set to 25 u, melted the middle of the stack at 5000 K, held it at 3200 K for 4.5 ps, cooled it to 1400 K in 9 ps and then to 100 K, and relaxed it. r²SCAN in VASP at 420 eV (PAW, Γ point, dipole correction) then relaxed it for up to 12 steps, towards 0.12 eV/Å. Atoms tagged 0 stayed where the potentials put them, and those tagged 2 moved as one body. A threshold shift is the vacuum step of a blank, which is the same stack with a layer of HfO₂, less this stack's. The learned potential is poor for open 4f shells, so it melted Lu in place of Yb, and only the DFT relaxation tells the two apart. There Yb is trivalent, with its 4f electrons held in the core, so their levels are left out of the gap. Our DFT code has no PAW file of Eu, Gd or Yb with 4f in the core, so VASP calculated these cells. The undoped ones are our DFT code's.", "check_against_measurements": "This method missed its check: for six elements, differences between mean shifts were 0.32 V off, where 0.25 was allowed and predicting no change gives 0.44. That supports a large change's direction, and not its size. The other quantities are unchecked. No measured shift was compared for Mo. No measured shift was compared for Yb.", "limits": "There is no silicon channel, gate metal or fixed charge, and the layer was put at the interface by hand. The potentials have no explicit long-range electrostatics. PET-MAD's energies favour large dipoles more than r²SCAN's do, so it probably exaggerates differences between layers. The slab's free faces can set its gap. The melt's height is fixed by an assumed volume for each oxide, which the added thickness mostly repeats.", "note": "This is one small glass. Its step scatters from glass to glass by 0.6 to 1.2 V, depending on the layer, so only the mean of many is a prediction. A state's shares are of its weight inside VASP's PAW spheres, and another division would give other shares.", "zero_of_the_shifts": "The blank only adds HfO₂ to HfO₂, which should shift nothing, yet its vacuum step lies 0.26 ± 0.05 V from that of the stack with no layer, for an unknown cause. So the zero of these shifts is unsure by about that much, and those from the blank were mostly more negative than the measured ones. This layer's mean shift is negative from the blank and positive from the stack with no layer, so the calculation doesn't show which way it moves a threshold.", "threshold_shift_of_all_cells_V": {"mean": -0.118, "standard_error": 0.078, "cells": 128, "mean_from_the_stack_with_no_layer": 0.147}, "r2SCAN": {"vacuum_step_hafnia_less_silica_eV": -1.627, "slab_gap_eV": 2.479, "highest_filled_state_shares": {"Si": 0.0, "O": 0.9, "Hf": 0.0, "Yb": 0.09, "Mo": 0.0}, "lowest_empty_state_shares": {"Si": 0.0, "O": 0.28, "Hf": 0.02, "Yb": 0.04, "Mo": 0.67}, "threshold_shift_V": -0.226, "largest_force_left_eV_per_angstrom": 0.173, "dopants": {"Mo": {"effective_coordination_number": 3.95, "oxygen_bond_angstrom": 1.775, "share_of_its_oxygens_on_Si": 0.06, "share_of_its_oxygens_on_Hf": 0.31}, "Yb": {"effective_coordination_number": 5.46, "oxygen_bond_angstrom": 2.207, "share_of_its_oxygens_on_Si": 0.13, "share_of_its_oxygens_on_Hf": 0.43}}, "Si_O_Si_bridges": 46, "oxygens_on_one_Si": 4, "O_O_bonds": 0}, "structure_from_the_learned_potentials": {"cell_angstrom": [10.5, 10.5, 30.0], "elements": "Si Si Si O O O O O Si O O O O O O O O O Si O Si O O O Si O O O O O Si O Si O O Si Si O Si Si Si O O O Si O O O Si O O Si O Si Si O O O O O O O O Si O O O Si Si O Si Si Hf O O Hf Hf O Hf O O O O O O Hf O Hf O Hf Hf O O Hf Hf O O O O Hf O O Hf O O O O Hf Hf Hf O Hf O O O O O Hf O O O O O Hf O Hf Hf O Hf O O O Hf O Hf O O O O O Hf O O O O O Yb Mo Yb O O O O O O O O O O Mo O Yb O Yb Mo Mo O O O O", "tags": "10100011001001011011010010101011010110001111011001101101000110010101100012212221222112122222121212221112112111221111212111212122111122222121112111111111111111111111111111", "positions_angstrom": [[4.746, 8.659, 11.353], [5.356, 6.507, 5.904], [5.429, 1.849, 9.238], [4.18, 5.397, 5.743], [1.628, 4.806, 5.672], [1.114, 8.47, 7.838], [4.671, 2.928, 10.184], [4.02, 4.324, 12.476], [8.049, 5.33, 6.116], [6.78, 2.412, 8.569], [5.169, 1.343, 15.137], [6.089, 2.103, 6.052], [2.906, 4.525, 7.967], [2.952, 1.798, 11.819], [0.042, 10.028, 6.039], [9.257, 1.966, 9.876], [4.649, 7.185, 12.117], [6.75, 5.894, 5.311], [2.747, 5.647, 9.125], [5.767, 9.625, 12.21], [1.043, 8.726, 6.246], [5.306, 8.221, 9.874], [2.514, 9.02, 5.687], [9.442, 9.755, 8.372], [0.374, 1.751, 9.539], [4.476, 9.098, 7.59], [3.405, 9.625, 11.215], [7.927, 3.803, 6.624], [1.488, 10.368, 12.824], [8.487, 1.21, 6.821], [9.54, 3.515, 10.436], [9.948, 1.381, 13.449], [0.017, 8.71, 8.996], [10.208, 6.574, 12.001], [3.513, 2.834, 6.03], [0.151, 10.408, 13.768], [8.625, 2.101, 12.921], [0.571, 7.324, 5.586], [4.574, 1.642, 6.403], [4.758, 7.742, 8.424], [4.207, 2.829, 11.754], [8.968, 3.407, 11.98], [5.895, 0.655, 10.22], [5.403, 1.956, 12.48], [0.358, 5.767, 6.024], [0.682, 3.263, 10.144], [1.284, 0.615, 10.255], [5.62, 6.753, 7.487], [9.351, 6.058, 8.55], [1.311, 5.932, 9.83], [9.034, 4.824, 9.619], [4.083, 9.208, 6.009], [3.818, 5.364, 10.294], [0.968, 6.928, 11.097], [9.804, 0.37, 7.243], [9.491, 7.458, 9.267], [4.896, 7.964, 5.285], [0.142, 5.61, 7.645], [4.504, 1.344, 8.008], [7.712, 0.965, 12.221], [2.255, 6.555, 12.092], [0.369, 1.413, 7.948], [4.37, 0.25, 5.586], [3.707, 5.853, 11.824], [9.456, 5.36, 5.289], [0.861, 8.471, 10.426], [3.315, 7.041, 8.59], [2.302, 0.315, 11.525], [6.187, 0.656, 11.815], [8.207, 6.273, 7.436], [3.06, 4.377, 6.344], [7.349, 2.369, 7.033], [6.391, 7.644, 19.409], [9.903, 5.297, 24.659], [6.406, 8.104, 24.714], [8.12, 10.256, 20.576], [1.156, 9.255, 24.283], [9.905, 0.047, 24.66], [8.153, 4.005, 24.288], [3.099, 1.446, 17.387], [1.155, 7.785, 22.893], [1.153, 5.261, 22.701], [2.903, 5.298, 24.654], [9.946, 3.891, 20.835], [2.929, 7.292, 17.282], [2.905, 1.422, 23.184], [1.436, 2.827, 15.078], [8.157, 9.254, 24.288], [6.402, 2.855, 24.715], [6.404, 1.418, 23.19], [1.154, 4.005, 24.283], [8.152, 2.534, 22.901], [5.536, 4.131, 15.64], [2.905, 6.671, 23.185], [8.206, 5.022, 20.597], [4.663, 0.011, 22.702], [9.856, 9.116, 20.754], [2.906, 8.108, 24.71], [4.66, 5.262, 22.703], [4.655, 4.005, 24.285], [3.066, 3.878, 20.807], [2.895, 6.411, 21.033], [1.075, 10.253, 20.496], [8.155, 7.784, 22.899], [4.954, 1.101, 19.062], [6.693, 2.132, 17.113], [8.154, 5.258, 22.704], [2.772, 7.646, 19.378], [9.846, 7.642, 19.315], [3.105, 2.435, 19.22], [4.657, 7.786, 22.896], [9.902, 1.419, 23.187], [2.903, 9.142, 20.759], [8.011, 8.862, 19.018], [8.195, 1.149, 19.131], [6.364, 6.412, 21.047], [8.154, 0.009, 22.705], [6.578, 2.434, 19.361], [6.404, 5.295, 24.662], [9.94, 1.167, 21.046], [4.598, 6.36, 19.084], [8.121, 6.395, 19.167], [1.153, 0.01, 22.701], [9.895, 2.46, 19.368], [9.908, 8.107, 24.711], [4.658, 10.243, 20.577], [4.658, 9.255, 24.285], [1.152, 2.534, 22.894], [1.227, 4.936, 20.601], [4.725, 3.726, 18.751], [6.45, 1.177, 21.052], [8.212, 3.652, 19.028], [6.406, 6.669, 23.188], [4.655, 2.536, 22.895], [9.904, 6.67, 23.186], [6.405, 0.045, 24.664], [2.906, 0.048, 24.653], [2.391, 4.721, 16.805], [2.903, 2.857, 24.709], [3.673, 9.446, 15.651], [4.699, 5.001, 20.614], [2.891, 1.155, 20.816], [9.905, 2.857, 24.712], [9.882, 6.423, 21.037], [6.404, 3.875, 20.792], [6.907, 9.633, 16.416], [1.137, 1.15, 16.735], [0.869, 4.1, 16.096], [4.864, 0.1, 17.099], [1.094, 6.297, 19.126], [0.713, 0.885, 18.832], [1.306, 3.384, 19.193], [7.756, 2.659, 14.255], [6.33, 9.116, 20.853], [0.601, 10.371, 15.308], [9.699, 9.172, 13.476], [10.454, 5.314, 15.226], [1.466, 7.648, 14.728], [10.343, 2.995, 17.158], [6.328, 2.581, 15.45], [4.664, 8.983, 18.815], [4.459, 5.459, 17.085], [4.154, 6.598, 15.081], [9.924, 7.198, 13.924], [7.666, 8.026, 16.432], [2.99, 7.815, 15.566], [9.32, 7.819, 17.079], [6.359, 7.035, 17.247], [1.115, 8.792, 18.991], [7.85, 7.391, 14.818]]}, "structure_after_r2SCAN": {"cell_angstrom": [10.5, 10.5, 30.0], "elements": "Si Si Si O O O O O Si O O O O O O O O O Si O Si O O O Si O O O O O Si O Si O O Si Si O Si Si Si O O O Si O O O Si O O Si O Si Si O O O O O O O O Si O O O Si Si O Si Si Hf O O Hf Hf O Hf O O O O O O Hf O Hf O Hf Hf O O Hf Hf O O O O Hf O O Hf O O O O Hf Hf Hf O Hf O O O O O Hf O O O O O Hf O Hf Hf O Hf O O O Hf O Hf O O O O O Hf O O O O O Yb Mo Yb O O O O O O O O O O Mo O Yb O Yb Mo Mo O O O O", "tags": "10100011001001011011010010101011010110001111011001101101000110010101100012212221222112122222121212221112112111221111212111212122111122222121112111111111111111111111111111", "positions_angstrom": [[4.779, 8.668, 11.344], [5.356, 6.507, 5.904], [5.432, 1.846, 9.236], [4.18, 5.397, 5.743], [1.628, 4.806, 5.672], [1.114, 8.47, 7.838], [4.688, 2.931, 10.183], [4.054, 4.335, 12.48], [8.049, 5.33, 6.116], [6.78, 2.412, 8.569], [5.155, 1.622, 15.129], [6.089, 2.103, 6.052], [2.906, 4.525, 7.967], [2.972, 1.821, 11.817], [0.042, 10.028, 6.039], [9.279, 1.965, 9.884], [4.664, 7.198, 12.106], [6.75, 5.894, 5.311], [2.756, 5.644, 9.125], [5.809, 9.625, 12.205], [1.043, 8.726, 6.246], [5.322, 8.216, 9.868], [2.514, 9.02, 5.687], [9.442, 9.755, 8.372], [0.397, 1.756, 9.535], [4.476, 9.098, 7.59], [3.441, 9.642, 11.215], [7.927, 3.803, 6.624], [1.543, 10.39, 12.828], [8.487, 1.21, 6.821], [9.558, 3.526, 10.422], [10.001, 1.425, 13.395], [0.017, 8.71, 8.996], [10.23, 6.597, 11.997], [3.513, 2.834, 6.03], [0.195, 10.46, 13.75], [8.661, 2.128, 12.892], [0.571, 7.324, 5.586], [4.574, 1.642, 6.403], [4.758, 7.742, 8.424], [4.234, 2.838, 11.752], [8.987, 3.44, 11.96], [5.905, 0.652, 10.216], [5.429, 1.954, 12.467], [0.358, 5.767, 6.024], [0.698, 3.276, 10.131], [1.324, 0.634, 10.246], [5.62, 6.753, 7.487], [9.351, 6.058, 8.55], [1.323, 5.932, 9.832], [9.032, 4.824, 9.61], [4.083, 9.208, 6.009], [3.829, 5.362, 10.294], [0.99, 6.939, 11.088], [9.804, 0.37, 7.243], [9.5, 7.456, 9.265], [4.896, 7.964, 5.285], [0.142, 5.61, 7.645], [4.504, 1.344, 8.008], [7.742, 0.987, 12.21], [2.274, 6.555, 12.086], [0.369, 1.413, 7.948], [4.37, 0.25, 5.586], [3.73, 5.86, 11.822], [9.456, 5.36, 5.289], [0.873, 8.479, 10.418], [3.315, 7.041, 8.59], [2.34, 0.334, 11.518], [6.22, 0.658, 11.806], [8.207, 6.273, 7.436], [3.06, 4.377, 6.344], [7.349, 2.369, 7.033], [6.522, 7.914, 19.33], [10.036, 5.569, 24.543], [6.539, 8.376, 24.598], [8.246, 10.518, 20.476], [1.289, 9.527, 24.167], [10.038, 0.319, 24.544], [8.286, 4.277, 24.172], [3.204, 1.661, 17.359], [1.288, 8.057, 22.776], [1.286, 5.533, 22.585], [3.036, 5.57, 24.538], [10.079, 4.167, 20.727], [3.017, 7.471, 17.226], [3.038, 1.694, 23.068], [1.634, 2.884, 15.008], [8.289, 9.526, 24.171], [6.534, 3.127, 24.599], [6.536, 1.69, 23.074], [1.287, 4.277, 24.166], [8.285, 2.806, 22.785], [5.733, 4.388, 15.602], [3.038, 6.944, 23.068], [8.344, 5.282, 20.495], [4.796, 0.283, 22.586], [9.984, 9.391, 20.629], [3.038, 8.38, 24.594], [4.793, 5.534, 22.587], [4.788, 4.277, 24.169], [3.206, 4.158, 20.703], [3.029, 6.681, 20.934], [1.204, 10.511, 20.408], [8.288, 8.056, 22.782], [5.077, 1.37, 18.999], [6.773, 2.287, 17.077], [8.286, 5.53, 22.588], [2.907, 7.912, 19.297], [9.982, 7.909, 19.215], [3.234, 2.711, 19.139], [4.79, 8.058, 22.78], [10.035, 1.691, 23.071], [3.036, 9.416, 20.662], [8.125, 9.131, 18.93], [8.336, 1.412, 19.049], [6.492, 6.682, 20.948], [8.286, 0.281, 22.589], [6.714, 2.691, 19.278], [6.537, 5.567, 24.545], [10.076, 1.437, 20.953], [4.73, 6.628, 19.001], [8.259, 6.668, 19.094], [1.286, 0.283, 22.584], [10.037, 2.717, 19.284], [10.04, 8.379, 24.594], [4.777, 10.512, 20.488], [4.791, 9.527, 24.169], [1.285, 2.806, 22.777], [1.355, 5.203, 20.502], [4.859, 3.988, 18.66], [6.592, 1.446, 20.955], [8.348, 3.905, 18.941], [6.539, 6.941, 23.072], [4.788, 2.808, 22.779], [10.036, 6.942, 23.07], [6.538, 0.317, 24.547], [3.039, 0.32, 24.537], [2.58, 4.872, 16.675], [3.035, 3.13, 24.592], [3.663, 9.705, 15.687], [4.837, 5.269, 20.517], [3.024, 1.431, 20.731], [10.038, 3.129, 24.596], [10.019, 6.691, 20.934], [6.536, 4.153, 20.684], [6.959, 9.824, 16.266], [1.268, 1.263, 16.676], [1.068, 4.199, 15.986], [4.962, 0.353, 17.05], [1.223, 6.568, 19.043], [0.842, 1.139, 18.774], [1.439, 3.648, 19.124], [7.828, 2.712, 14.23], [6.448, 9.392, 20.751], [0.602, 10.475, 15.304], [9.753, 9.22, 13.447], [10.623, 5.376, 15.09], [1.558, 7.785, 14.684], [10.526, 3.14, 17.076], [6.405, 2.777, 15.42], [4.777, 9.243, 18.727], [4.612, 5.699, 17.01], [4.307, 6.877, 15.038], [10.005, 7.25, 13.92], [7.774, 8.238, 16.359], [3.073, 8.03, 15.525], [9.444, 8.077, 17.008], [6.492, 7.248, 17.206], [1.261, 9.057, 18.898], [7.948, 7.473, 14.798]]}, "run_times": ["melt and quench of 2 cells with the learned potential PET-MAD, 64 runs (170 atoms): 2,215 to 4,688 s each on 4 vCPUs (AMD EPYC, Intel Xeon).", "r²SCAN relaxation in VASP, 128 runs (170 atoms): 1,305 to 7,396 s each on 16 vCPUs (AMD EPYC, Intel Xeon).", "HSE06 single point in VASP, 4 runs (170 atoms): 1,923 to 3,424 s each on 16 vCPUs (AMD EPYC, Intel Xeon)."]}